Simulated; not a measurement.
{"step": "CH3C* → CH2C* + H*", "face": "RuAl(110)", "about": "Part of a network of reactions for the thermal atomic layer deposition of RuAl on itself. The slab was cut from the crystal at rev-vdW-DF2's lattice (a = 2.993 Å), and is 6.3 Å thick, with its lowest 50% of atoms held and Al and Ru outermost. In rev-vdW-DF2 its surface energy is 42% above that of the lowest face that was tried, (100), at chemical potentials midway between those of the film's equilibria with its two neighbouring solids. In rev-vdW-DF2's tests of this slab with Cl, CO and an adatom, a finer k-mesh than the energies' moved an energy of adsorption by up to 0.007 eV (0.4%), a wider cell (where the site was the same) by 0.01 eV (0.6%), and more held layers by 0.05 eV (2.7%), where the percentages are of those energies' mean size. The clean slab has no moment in rev-vdW-DF2, but r²SCAN+rVV10 has a magnetic state that is 1 meV an atom lower, which isn't used.", "method": "Plane-wave PAW DFT in our DFT code. rev-vdW-DF2 made the structures and vibrations, from starts that learned potentials proposed, and r²SCAN+rVV10, optB88-vdW and RPBE are single points on those structures. optB88-vdW is close kin to rev-vdW-DF2, so their agreement shows little, and RPBE has no dispersion, so it binds large fragments too weakly. A star marks what is adsorbed. Each fragment is alone in its cell on a clean face, where a film that grows is crowded and rough. Energies are electronic, with no zero-point energy unless they say so. The slab is Al32Ru32, with its lowest 32 atoms held, in a cell of 1.01 nm² by 22.5 Å, with a dipole correction. Its k-mesh is 2×2 shifted for structures and 3×3 for energies, which are extrapolated from a Gaussian smearing of 0.2 eV. Each energy had a search for lower electronic states. rev-vdW-DF2's also tested for a magnet, and the other methods have spin only where it found one. Wavenumbers are with the slab held still, so by the reduced mass the stretch of a bond to one of its atoms is too low, by up to about half where that atom is much the lighter. Reactants and products are each at their lowest found, and apart, from runs that aren't among those timed here. Atoms count as bonded within 1.22 times the sum of their covalent radii plus 0.1 Å, and hollows of different stacking aren't told apart.", "search": "The learned potential PET-MAD began 18 scans and 40 guesses with the bonds half made, and refined the lowest, which it also tried at 24 other places. Another learned potential climbed from 32 copies of the lowest tops. DFT tried 1 of the lowest paths, and a lower one may exist. Moves between sites and conformers are taken to be faster than the step. One calculator jumped between all these structures, which is the likely cause of any warning on its trajectory's energy.", "known_errors": ["Against 15 barriers of small molecules on Ru, Rh, Ir and NiAl, derived from measurements (three are those of functionals that match molecular beams, one of them RPBE), the mean absolute error was 0.41 eV (46% of the mean size) in rev-vdW-DF2, 0.50 (55%) in r²SCAN+rVV10, 0.35 (39%) in optB88-vdW and 0.16 (18%) in RPBE. On average rev-vdW-DF2 put the 7 from the gas 0.56 eV (77%) too low, the 5 splittings on the surface 0.29 eV (31%) too low and the 3 recombinations 0.28 eV (22%) too high. In rev-vdW-DF2, 29 differences between them of over 0.2 eV (0.87 on average) were 58% off, and 86% had the right sign. So rev-vdW-DF2 missed our pass mark (0.2 eV and 25%, with differences under 50% off and 85% right in sign). RPBE met it. Trends between faces are barely tested. No measured case had a halogen, a precursor or a large ligand, or was on Mo or a silicide.", "A random 162 steps were searched again on PET-MAD alone, about three times as hard and from another seed. In rev-vdW-DF2 its top was over 0.1 eV lower (about 14% of a typical barrier) in 24, and that much higher in 11. Only 10 of the lower ones were converged saddles that lead to the products, and those were at most 0.5 eV lower.", "As a test of the program alone, VASP made r²SCAN+rVV10 single points on the same structures for 1099 steps of smaller fragments without spin. Its barriers differed from our DFT code's by a mean 0.004 eV (0.6% of their mean size), and by at most 0.03."], "outcome": "The top is a saddle that was converged on DFT's forces, with a negative curvature along its mode. DFT relaxations from its two sides gave the structures before and after it. Those could stop at 0.05 eV/Å, so either may be a shelf and no true minimum.", "top_above_the_reactants_eV": {"rev-vdW-DF2": 0.63, "r²SCAN+rVV10": 0.62, "optB88-vdW": 0.71, "RPBE": 0.75, "range": "0.13 eV, 19% of their mean size (0.09 eV without RPBE)"}, "reaction_energy_eV": {"rev-vdW-DF2": 0.1, "r²SCAN+rVV10": 0.05, "optB88-vdW": 0.17, "RPBE": 0.24, "range": "0.19 eV, 136% of their mean size (0.12 eV without RPBE)", "signs": "agree"}, "rates": {"about": "By transition-state theory, at kT/h over the highest in free energy of the top and the two sides, with no tunnelling, diffusion or count of equivalent paths. Where two fragments meet, a constant is per site, and is to be multiplied by both coverages. The adsorbate's atoms vibrate harmonically on a rigid slab, with imaginary modes and those under 50 cm⁻¹ raised to that, which understates the entropy of what is loosely bound.", "°C": [200, 300, 400], "forward": {"rev-vdW-DF2_zero_point_change_to_the_top_eV": -0.14, "rev-vdW-DF2_prefactor_over_the_top_at_300_°C_per_s": "1.5e+12", "log10_rate_constant_per_s": {"rev-vdW-DF2": [6.9, 7.9, 8.5], "r²SCAN+rVV10": [6.9, 7.9, 8.6], "optB88-vdW": [6.0, 7.1, 7.9], "RPBE": [5.6, 6.8, 7.6], "range": [1.3, 1.1, 1.0], "range_without_RPBE": [0.9, 0.8, 0.7]}}, "backward": {"rev-vdW-DF2_zero_point_change_to_the_top_eV": 0.0, "rev-vdW-DF2_prefactor_over_the_top_at_300_°C_per_s": "9.0e+12", "log10_rate_constant_per_s": {"rev-vdW-DF2": [7.3, 8.3, 9.0], "r²SCAN+rVV10": [6.8, 7.9, 8.6], "optB88-vdW": [7.1, 8.2, 8.9], "RPBE": [7.5, 8.4, 9.1], "range": [0.7, 0.5, 0.5], "range_without_RPBE": [0.5, 0.4, 0.4]}}}, "in_rev-vdW-DF2": {"apart": {"CH3C*": "C to 2 Al and 2 Ru", "CH2C*": "C to 2 Al and 2 Ru; C to 1 Ru", "H*": "H to 2 Ru"}, "along_the_path": {"before": {"eV_against_the_top_on_the_structures_mesh": -0.63, "parting_C2–H5_Å": 1.1, "bonded": "C to 2 Al and 2 Ru"}, "top": {"eV_against_the_top_on_the_structures_mesh": 0.0, "parting_C2–H5_Å": 1.64, "bonded": "C to 1 Al and 2 Ru; C to 1 Ru; H to 1 Ru"}, "after": {"eV_against_the_top_on_the_structures_mesh": -0.46, "parting_C2–H5_Å": 2.58, "bonded": "C to 2 Ru; C to 1 Ru; H to 2 Ru"}}, "at_the_top": {"bonds_to_the_slab_Å": {"C1–Ru(s)": [1.88, 2.03], "C1–Al(s)": [2.54], "C2–Ru(s)": [2.27], "H5–Ru(s)": [1.68]}, "own_bonds_Å": {"C1–C2": 1.42, "C2–H3": 1.1, "C2–H4": 1.1}, "bader_charge_e": -0.67, "bader_charges_e": {"C1": -0.68, "C2": -0.06, "H3": 0.07, "H4": 0.07, "H5": -0.06}, "work_function_eV": {"clean": 4.91, "with_it": 4.5}, "d_band_centre_of_the_bonded_atoms_when_clean_eV": -0.83, "largest_move_of_a_slab_atom_Å": 0.19, "wavenumbers_cm-1": "829i 72 170 303 413 464 497 825 970 1010 1261 1405 1783 2985 3054", "structure_Å": "C1 0.00 0.00 1.32; C2 -0.59 -0.81 2.33; H3 -1.41 -0.40 2.91; H4 0.08 -1.47 2.91; H5 -1.45 -2.01 1.62; Al(s) 1.70 -1.34 -0.03; Ru(s) 0.80 1.15 0.07; Ru(s) -0.97 -1.35 0.16"}}, "run_times": ["a search for a fragment's poses with the learned potential PET-MAD (69 atoms): 115 s on 16 vCPUs (AMD EPYC).", "a search for a step's saddles with the learned potential PET-MAD (69 atoms): 228 s on 16 vCPUs (AMD EPYC).", "rev-vdW-DF2 search for a saddle and its ends in our DFT code, with the learned potential PET-MAD choosing the steps (69 atoms): 203 s on 16 vCPUs (AMD EPYC).", "rev-vdW-DF2 relaxation of a slab in our DFT code (64 atoms): 22 s on 16 vCPUs (AMD EPYC).", "rev-vdW-DF2 single point on a slab in our DFT code, with a search for lower electronic states, 3 runs (64 to 69 atoms): 40 to 566 s each on 16 vCPUs (Intel Xeon).", "r²SCAN+rVV10 single point on a slab in our DFT code, with a search for lower electronic states, 2 runs (64 to 69 atoms): 60 to 147 s each on 16 vCPUs (AMD EPYC).", "optB88-vdW single point on a slab in our DFT code, with a search for lower electronic states, 2 runs (64 to 69 atoms): 59 to 61 s each on 16 vCPUs (Intel Xeon).", "RPBE single point on a slab in our DFT code, with a search for lower electronic states, 2 runs (64 to 69 atoms): 22 to 24 s each on 16 vCPUs (AMD EPYC, Intel Xeon).", "searches for saddles and their ends with a learned potential, and not DFT (69 atoms): 20 s on one shared H100.", "rev-vdW-DF2 force constants of an adsorbate by finite differences in our DFT code (69 atoms): 302 s on 16 vCPUs (AMD EPYC)."]}